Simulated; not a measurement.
{"title": "H(g) + H* → H₂(g), at a surface N atom on H-covered AlN(000-1)", "sort": "abstraction by a radical", "process": "epitaxy on AlN from the vapour, or its doping, pretreatment or contamination", "equation": "H(g) + H* → H₂(g)", "surface": "H-covered AlN(000-1): the face that ends in N. Three top atoms in four bear H. The site is a surface N atom. In the equation, * marks a group on the surface.", "molecules": ["atomic hydrogen"], "series": [{"series": "abstraction by a radical, as the crystal changes (reaction: H(g) + H* → H₂(g); face: (000-1); cover of the other sites: H)", "what_changes": "the crystal", "here": "AlN, at a surface N atom, with one top atom in four uncovered"}, {"series": "abstraction by a radical, as the face changes (reaction: H(g) + H* → H₂(g); crystal: AlN; cover of the other sites: H)", "what_changes": "the face", "here": "(000-1), at a surface N atom, with one top atom in four uncovered"}, {"series": "abstraction by a radical, as the reaction changes (crystal: AlN; face: (000-1); cover of the other sites: H; at a surface N atom, with one top atom in four uncovered)", "what_changes": "the reaction", "here": "H(g) + H* → H₂(g)"}], "method": {"slab": "The slab has 8 atomic layers, and was built at the bulk's r²SCAN+rVV10 lattice constants. Its lowest two layers are held, as is the underside's ending of H on three dangling bonds in four and NH₃ on the fourth. The top's reconstruction and cover were chosen, and weren't tested against others. For this record DFT relaxed all but the 45 held atoms of the slab's 126 (Al₄₈N₅₁H₂₇), in a periodic cell of 10.75 by 10.75 Å at 120° (1.00 nm²) that is 25 Å high.", "dft": "Plane-wave PAW DFT in our DFT code, with a cutoff of 510 eV (around which the plane waves fade out), a 2×2 mesh of k-points shifted from Γ by 0.5 and 0.5 of a step, Gaussian smearing of 0.02 eV and a dipole correction. Each gas is one molecule in a box, at the same cutoff. Structures were converged on r²SCAN+rVV10's own forces, to 0.03 eV/Å unless a doubt says otherwise, by our optimiser, in which a learned potential only chooses the next point. Each energy is then a single point with a search for lower electronic states, magnetic ones included. The values in HSE06-D3(BJ), rev-vdW-DF2 and RPBE are such single points on r²SCAN+rVV10's structures, and not those methods' own minima or saddles. RPBE has no dispersion term, so can put a state that dispersion binds, as it does a large adsorbed molecule, far too high.", "search": "Paths were searched with the potential PET-MAD (PET-MAD-S 1.6, learned from r²SCAN without spin), with D3(BJ) added. From 1 choice of reacting atoms it relaxed 102 poses with the bonds half made, tried to climb from 8 of them to saddles, and drove the bonds from 10 other starts, and found 18 paths, repeats included. 4 of the lowest paths were then tried in DFT. The record gives one that runs downhill from the gas if there is one, and otherwise the lowest, preferring those without side reactions. Each saddle has a negative curvature in DFT, and was followed down on both sides. A lower path, or another reaction altogether, may exist. Any barrier between the gas and the path's start wasn't searched for in DFT.", "zero_point_terms": "They are harmonic, from the vibrations of 6 atoms at and around the reacting bonds, with all the others held. Each is for r²SCAN+rVV10's own states, and needn't suit a method whose value is between others.", "warnings": "The optimiser's points go through the program's interface for dynamics, which can warn of a trajectory's energy whenever the search jumps to an unrelated structure. A real change of electronic state at a given structure shows against its single point, and is then listed as a doubt."}, "known_errors": ["This sort of step missed our check against measurements. Against 3 measured activation energies for an H atom to take hydrogen from silicon or diamond, with zero-point terms added and the lowest of our mechanisms for each, r²SCAN+rVV10 was off by 0.15 eV on average (131% of their mean size), and too low in each. Most of that error is diamond's, as silicon has almost no barrier.", "In 94 random steps of this kind, a second search with two to four times the tries found a path more than 0.1 eV lower, or one with no barrier, in 6, where barriers averaged 1.0 eV. Six slower ones hadn't ended, and neither search can find a mechanism that wasn't among its routes.", "On our structures, mostly of non-metals, VASP's single points repeated 133 of r²SCAN+rVV10's barriers to 0.008 eV on average (1% of their mean size), and 159 reaction energies to 0.012 eV (1%). A finer k-mesh moved such values by under 0.01 eV on average (under 1%), and by 0.17 eV at most.", "Energies are electronic ones, extrapolated to no smearing, with no zero-point, thermal or entropy terms and no spin–orbit coupling. They hold for this slab and coverage, and the slab's size wasn't varied for this case."], "reacting_bonds": {"site_and_mechanism": "the radical bonds to the H atom", "bonds_to_form": ["H127–H125"], "bonds_to_break": ["N5–H125"]}, "outcome": "One saddle was found on the path.", "values": [{"quantity": "barrier", "definition": "The energy of the saddle less that of intermediate 1.", "eV": {"r²SCAN+rVV10": 0.29, "HSE06-D3(BJ)": 0.43, "rev-vdW-DF2": 0.2, "RPBE": 0.24}, "agreement": "The slab's 3 methods with dispersion span 0.23 eV, or 79% of r²SCAN+rVV10's value.", "zero_point_term_to_add_eV": {"r²SCAN+rVV10": -0.05}}, {"quantity": "saddle's energy from the gas", "definition": "The energy of the saddle less that of the reactants apart. It's negative where the saddle lies below the gas's level.", "eV": {"r²SCAN+rVV10": 0.22, "HSE06-D3(BJ)": 0.42, "rev-vdW-DF2": 0.08, "RPBE": 0.31}, "agreement": "The slab's 3 methods with dispersion agree on the sign, and span 0.34 eV, or 155% of r²SCAN+rVV10's value. RPBE, without dispersion, has the same sign as r²SCAN+rVV10.", "zero_point_term_to_add_eV": {"r²SCAN+rVV10": -0.04}}, {"quantity": "reverse barrier", "definition": "The energy of the saddle less that of the path's end.", "eV": {"r²SCAN+rVV10": 0.22, "HSE06-D3(BJ)": 0.19, "rev-vdW-DF2": 0.23, "RPBE": 0.33}, "agreement": "The slab's 3 methods with dispersion span 0.04 eV, or 18% of r²SCAN+rVV10's value.", "zero_point_term_to_add_eV": {"r²SCAN+rVV10": -0.05}}, {"quantity": "largest rise", "definition": "Each method's own largest rise from one state to a later one, between the reactants and the products, among the states that it calculated. In r²SCAN+rVV10 it's from intermediate 1 to the saddle.", "eV": {"r²SCAN+rVV10": 0.29, "HSE06-D3(BJ)": 0.43, "rev-vdW-DF2": 0.2, "RPBE": 0.31}, "agreement": "The slab's 3 methods with dispersion span 0.23 eV, or 79% of r²SCAN+rVV10's value.", "zero_point_term_to_add_eV": {"r²SCAN+rVV10": -0.05}}, {"quantity": "adsorption energy", "definition": "The energy of intermediate 1 less that of the reactants apart. It's negative where the gas binds, before it reacts. Only places near the reacting sites were searched.", "eV": {"r²SCAN+rVV10": -0.07, "HSE06-D3(BJ)": -0.01, "rev-vdW-DF2": -0.12, "RPBE": 0.06}, "agreement": "The slab's 3 methods with dispersion agree on the sign, and span 0.11 eV. RPBE, without dispersion, has the opposite sign to r²SCAN+rVV10.", "zero_point_term_to_add_eV": {"r²SCAN+rVV10": 0.0}}, {"quantity": "reaction energy", "definition": "The energy of the products apart less that of the reactants apart. It's negative where the step releases energy. The surface after was relaxed from this path's end, and may not be in its lowest form.", "eV": {"r²SCAN+rVV10": 0.06, "HSE06-D3(BJ)": 0.32, "rev-vdW-DF2": -0.08, "RPBE": -0.05}, "agreement": "The slab's 3 methods with dispersion disagree on the sign, and span 0.40 eV. RPBE, without dispersion, has the opposite sign to r²SCAN+rVV10.", "zero_point_term_to_add_eV": {"r²SCAN+rVV10": -0.04}}, {"quantity": "reaction energy before anything leaves", "definition": "The energy of the path's end less that of the reactants apart.", "eV": {"r²SCAN+rVV10": 0.0, "HSE06-D3(BJ)": 0.23, "rev-vdW-DF2": -0.15, "RPBE": -0.02}, "agreement": "The slab's 3 methods with dispersion disagree on the sign, and span 0.38 eV.", "zero_point_term_to_add_eV": {"r²SCAN+rVV10": 0.01}}, {"quantity": "desorption energy of what leaves", "definition": "The energy of the products apart less that of the path's end. It includes the surface's relaxation afterwards, and no barrier to it was searched for.", "eV": {"r²SCAN+rVV10": 0.06, "HSE06-D3(BJ)": 0.09, "rev-vdW-DF2": 0.07, "RPBE": -0.03}, "agreement": "The slab's 3 methods with dispersion agree on the sign, and span 0.03 eV.", "zero_point_term_to_add_eV": {"r²SCAN+rVV10": -0.05}}], "rate_constants": {"about": "log₁₀ of rates in s⁻¹ over one saddle at one site, by harmonic transition-state theory. Each takes its method's energies, and r²SCAN+rVV10's quantum vibrations of the atoms that the zero-point terms cover, with those under 50 cm⁻¹ raised to that. The spread is that of the methods with dispersion. It isn't the whole error, since tunnelling, other paths, anharmonic motion and the other atoms' entropy are left out. None is given where a barrier is too low for the theory, or from a molecule that the method binds by under 3kT. They haven't been checked against measurements, and aren't rates of growth or etching.", "tables": [{"of": "From the gas over the saddle. It's for a free site and an ideal gas at 1 Torr, and holds while adsorbed molecules mostly desorb again. None is given where they would mostly fill the site.", "rates": [{"celsius": 1100, "log10_per_second": {"r²SCAN+rVV10": 5.0, "HSE06-D3(BJ)": 4.3, "rev-vdW-DF2": null, "RPBE": 4.7}}, {"celsius": 1350, "log10_per_second": {"r²SCAN+rVV10": 5.1, "HSE06-D3(BJ)": 4.5, "rev-vdW-DF2": null, "RPBE": 4.8}}, {"celsius": 1600, "log10_per_second": {"r²SCAN+rVV10": 5.2, "HSE06-D3(BJ)": 4.7, "rev-vdW-DF2": null, "RPBE": 5.0}}]}]}, "notes": ["Where two minima follow each other on the path, the saddle between them wasn't located. They can differ in conformation or in bonding.", "In the potential, 8 of the 18 paths that were found reached the product with no saddle."], "states": {"about": "All of these are r²SCAN+rVV10's, unless a key names another method. An atom's number is its place in the cell, and a bonded neighbour is any atom within about 1.3 times the sum of the covalent radii, which at a saddle can be a mere contact. Energies count from the surface before the step, with any arriving gas far away. An imaginary wavenumber is from DFT's curvature along a direction that the optimiser's model gave, so its size is a lower limit. Stiff vibrations are the harmonic ones above 1300 cm⁻¹, of the atoms around the reacting bonds alone. Atoms' moments are Hirshfeld's. A slab's gap and edges are those of the whole thin slab at its k-points, surface states and underside included, so they aren't the material's own. Those points omit Γ, so they can overstate even the slab's gap, and serve only to compare states. Where a molecule has no bound empty level, its LUMO is a state of its box. The dipole is the whole cell's, and is positive where its positive end is on top.", "in_order": [{"state": "the surface before the step", "is": "a minimum", "lengths_Å": {"N5–H125": 1.02}, "stiff_vibrations_per_cm": [3429], "bonded_neighbours_Å": {"N5": "H125 1.02, Al18 1.89, Al19 1.91, Al15 1.91", "H125": "N5 1.02"}, "bader_charges_e": {"N5": -2.03, "H125": 0.34}, "gap_eV": {"r²SCAN+rVV10": 3.64, "HSE06-D3(BJ)": 4.09}, "band_edges_from_the_vacuum_eV": {"r²SCAN+rVV10": {"highest_filled": -4.29, "lowest_empty": -0.66}, "HSE06-D3(BJ)": {"highest_filled": -4.78, "lowest_empty": -0.68}}, "dipole_e_Å": 1.0}, {"state": "the arriving gas", "is": "an atom of H", "bonded_neighbours_Å": {"H127": "none"}, "bader_charges_e": {"H127": 0.0}, "moments_muB": {"molecule": 1.0, "H127": 1.0}}, {"state": "the path's start", "is": "a minimum", "energy_eV": -0.07, "lengths_Å": {"H127–H125": 1.75, "N5–H125": 1.03}}, {"state": "intermediate 1", "is": "a minimum", "energy_eV": -0.07, "lengths_Å": {"H127–H125": 1.7, "N5–H125": 1.03}, "stiff_vibrations_per_cm": [3207], "bonded_neighbours_Å": {"N5": "H125 1.03, Al18 1.89, Al19 1.91, Al15 1.91", "H125": "N5 1.03", "H127": "none"}, "bader_charges_e": {"N5": -2.03, "H125": 0.33, "H127": -0.02}, "moments_muB": {"cell": 1.0, "H127": 0.82}, "gap_eV": {"r²SCAN+rVV10": 0.95, "HSE06-D3(BJ)": 2.47}, "dipole_e_Å": 0.95}, {"state": "the saddle", "is": "a saddle", "energy_eV": 0.22, "lengths_Å": {"H127–H125": 0.87, "N5–H125": 1.37}, "angles_deg": {"N5–H125–H127": 179}, "imaginary_wavenumber_per_cm": 965, "stiff_vibrations_per_cm": [2134], "bonded_neighbours_Å": {"N5": "Al18 1.88, Al19 1.90, Al15 1.90", "H125": "H127 0.87", "H127": "H125 0.87"}, "bader_charges_e": {"N5": -1.86, "H125": 0.17, "H127": -0.09}, "moments_muB": {"cell": 1.0, "N5": 0.46, "H127": 0.29}, "gap_eV": {"r²SCAN+rVV10": 0.73, "HSE06-D3(BJ)": 1.57}, "dipole_e_Å": 0.88}, {"state": "the path's end", "is": "a minimum", "energy_eV": 0.0, "lengths_Å": {"H127–H125": 0.75, "N5–H125": 2.49}, "stiff_vibrations_per_cm": [4343], "bonded_neighbours_Å": {"N5": "Al18 1.86, Al19 1.88, Al15 1.88", "H125": "H127 0.75", "H127": "H125 0.75"}, "bader_charges_e": {"N5": -1.84, "H125": 0.01, "H127": -0.02}, "moments_muB": {"cell": 1.0, "N5": 0.66}, "gap_eV": {"r²SCAN+rVV10": 0.58, "HSE06-D3(BJ)": 1.44}, "dipole_e_Å": 0.89}, {"state": "the surface after the step", "is": "a minimum", "bonded_neighbours_Å": {"N5": "Al18 1.86, Al19 1.88, Al15 1.88"}, "bader_charges_e": {"N5": -1.83}, "moments_muB": {"cell": 1.0, "N5": 0.68}, "gap_eV": {"r²SCAN+rVV10": 0.62, "HSE06-D3(BJ)": 1.5}, "band_edges_from_the_vacuum_eV": {"r²SCAN+rVV10": {"highest_filled": -4.48, "lowest_empty": -3.86}, "HSE06-D3(BJ)": {"highest_filled": -4.93, "lowest_empty": -3.43}}, "dipole_e_Å": 0.89}, {"state": "the leaving gas", "is": "a molecule of H₂", "lengths_Å": {"H127–H125": 0.74}, "stiff_vibrations_per_cm": [4428], "bonded_neighbours_Å": {"H125": "H127 0.74", "H127": "H125 0.74"}, "bader_charges_e": {"H125": 0.0, "H127": 0.0}, "homo_lumo_gap_eV": {"r²SCAN+rVV10": 10.91, "HSE06-D3(BJ)": 11.48}}]}, "structures": {"about": "Positions in Å of the reacting groups and the atoms that hold them, with the vacuum along +z. The slab is periodic in its plane, so two bonded atoms may be printed a cell apart. The minima and saddles are r²SCAN+rVV10's.", "the path's start": "N5 1.79 3.10 16.32; Al15 0.93 1.49 15.76; Al18 3.59 3.10 15.73; Al19 0.93 4.72 15.76; H125 1.80 3.11 17.35; H127 1.17 3.22 18.98", "the saddle": "N5 1.79 3.10 16.22; Al15 0.92 1.48 15.77; Al18 3.60 3.10 15.73; Al19 0.92 4.73 15.77; H125 1.82 3.10 17.59; H127 1.86 3.10 18.46", "the path's end": "N5 1.78 3.10 16.13; Al15 0.92 1.48 15.77; Al18 3.60 3.10 15.72; Al19 0.92 4.73 15.77; H125 1.98 3.10 18.61; H127 2.04 3.10 19.35"}, "run_times": ["relaxations with the learned potential PET-MAD and D3(BJ) (126 atoms): 39 s on 8 vCPUs (AMD EPYC).", "search for the step's paths with the learned potential PET-MAD and D3(BJ) (127 atoms): 571 s on 16 vCPUs (AMD EPYC).", "r²SCAN+rVV10 relaxation in our DFT code, with the learned potential PET-MAD choosing the steps, 5 runs (125 to 127 atoms): 83 to 1,800 s each on 16 vCPUs (AMD EPYC, AMD EPYC 9755, Intel Xeon).", "r²SCAN+rVV10 single point in our DFT code, with a search for lower electronic states, 9 runs (125 to 127 atoms): 112 to 245 s each on 16 vCPUs (AMD EPYC, Intel Xeon).", "r²SCAN+rVV10 relaxation of a molecule in our DFT code, with the learned potential PET-MAD choosing the steps, 2 runs (1 to 2 atoms): 28 to 35 s each on 8 vCPUs (AMD EPYC, Intel Xeon).", "r²SCAN+rVV10 single point of a molecule in our DFT code, with a search for lower electronic states, 2 runs (1 to 2 atoms): 14 to 34 s each on 8 vCPUs (AMD EPYC).", "r²SCAN+rVV10 search for saddles and their ends in our DFT code, with the learned potential PET-MAD choosing the steps (127 atoms): 3,429 s on 16 vCPUs (Intel Xeon).", "rev-vdW-DF2 single point of a molecule in our DFT code, with a search for lower electronic states, 2 runs (1 to 2 atoms): 10 to 16 s each on 8 vCPUs (AMD EPYC, Intel Xeon).", "RPBE single point of a molecule in our DFT code, with a search for lower electronic states, 2 runs (1 to 2 atoms): 6 to 7 s each on 8 vCPUs (AMD EPYC).", "HSE06-D3(BJ) single point of a molecule in our DFT code, with a search for lower electronic states, 2 runs (1 to 2 atoms): 8 to 15 s each on 8 vCPUs (AMD EPYC, Intel Xeon).", "rev-vdW-DF2 single point in our DFT code, with a search for lower electronic states (126 atoms): 75 s on 16 vCPUs (Intel Xeon).", "RPBE single point in our DFT code, with a search for lower electronic states (126 atoms): 59 s on 16 vCPUs (Intel Xeon).", "HSE06-D3(BJ) single point in our DFT code, with a search for lower electronic states (126 atoms): 243 s on 16 vCPUs (AMD EPYC).", "rev-vdW-DF2 single points on 4 structures in our DFT code, with a search for lower electronic states (127 atoms): 403 s on 16 vCPUs (AMD EPYC).", "RPBE single points on 4 structures in our DFT code, with a search for lower electronic states (127 atoms): 247 s on 16 vCPUs (AMD EPYC).", "HSE06-D3(BJ) single points on 4 structures in our DFT code, with a search for lower electronic states (127 atoms): 1,481 s on 16 vCPUs (Intel Xeon).", "r²SCAN+rVV10 force constants by finite differences in our DFT code, 5 runs (125 to 127 atoms): 213 to 1,855 s each on 16 vCPUs (AMD EPYC, Intel Xeon).", "r²SCAN+rVV10 force constants by finite differences in our DFT code, 2 runs (1 to 2 atoms): 24 to 45 s each on 8 vCPUs (AMD EPYC, Intel Xeon)."]}